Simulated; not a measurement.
{"formula": "Zn3In2Te6", "space_group": "R3", "property": "Seebeck coefficient against doping and temperature", "of": {"carriers": "holes"}, "method": {"name": "Boltzmann equation at a constant relaxation time, on r²SCAN's bands with spin–orbit coupling and without rVV10", "program": "The DFT code and BoltzTraP2 26.3.1", "known_error": "In our tests on 18 doped crystals with gaps under 1 eV in r²SCAN, it missed 76 measured coefficients by 24 μV/K in the median, and nine in ten by under 100."}, "notes": ["BoltzTraP2 interpolated the bands from 119 k-points that symmetry leaves distinct, and misses further points near the edges by about 1 meV.", "Each mass is that of one parabolic band with as many holes and the same conductivity or Seebeck coefficient.", "The values without an axis are for grains of all orientations side by side.", "While one sign of carrier conducts, the coefficient depends on how the relaxation time changes with energy, and not on its length. The second set of values has scattering in proportion to the density of states, which in doped crystals missed measurements by more, nearly always falling short, and sometimes had the wrong sign.", "The highest power factor is sought among the dopings of 10¹⁷ to 10²¹ per cm³ that give the coefficient the carriers' own sign, and leave the Fermi level within 0.5 eV of the gap.", "Doping only moves the Fermi level in the static crystal's bands, which is crude at 10²¹ per cm³. Phonon drag and polarons are left out, and whether the crystal can be so doped or so heated isn't calculated.", "The remaining notes are on the crystal's structure and ground state.", "The gap in r²SCAN+rVV10 is typically 20 to 30% too narrow, by our tests.", "With spin–orbit coupling a gap in r²SCAN+rVV10 is usually too narrow, so it needn't be nearer the real one than the gap without."], "caution": "Some of these results are doubtful; see the notes after them.", "values": {"net_doping_per_cm3": [1e+18, 1e+19, 1e+20, 1e+21], "seebeck_coefficient_microvolt_per_K": {"300 K": [482, 288, 117, 29], "600 K": [574, 377, 189, 57], "900 K": [596, 429, 237, 82]}, "seebeck_coefficient_with_scattering_by_density_of_states_microvolt_per_K": {"300 K": [414, 228, 82, 9], "600 K": [517, 322, 142, 19], "900 K": [372, 370, 183, 31]}, "seebeck_coefficient_by_axis_microvolt_per_K": {"a": {"300 K": [476, 283, 116, 29], "600 K": [572, 375, 188, 56], "900 K": [586, 428, 236, 80]}, "c": {"300 K": [494, 297, 119, 30], "600 K": [578, 380, 190, 59], "900 K": [615, 432, 239, 84]}}, "conductivity_over_relaxation_time_1e18_per_ohm_m_s": {"300 K": [0.041, 0.41, 4.0, 33], "600 K": [0.04, 0.4, 3.9, 32], "900 K": [0.039, 0.37, 3.7, 30]}, "conductivity_over_relaxation_time_by_axis_1e18_per_ohm_m_s": {"a": {"300 K": [0.041, 0.4, 3.8, 31], "600 K": [0.038, 0.38, 3.7, 30], "900 K": [0.037, 0.36, 3.5, 28]}, "c": {"300 K": [0.042, 0.43, 4.4, 36], "600 K": [0.043, 0.43, 4.3, 35], "900 K": [0.042, 0.41, 4.0, 34]}}, "undoped_seebeck_coefficient_microvolt_per_K": {"600 K": -458, "900 K": -255}, "undoped_seebeck_coefficient_with_scattering_by_density_of_states_microvolt_per_K": {"600 K": -798, "900 K": -519}, "undoped_seebeck_coefficient_by_axis_microvolt_per_K": {"a": {"600 K": -538, "900 K": -345}, "c": {"600 K": -207, "900 K": 43}}, "undoped_conductivity_over_relaxation_time_1e18_per_ohm_m_s": {"600 K": 0.00027, "900 K": 0.011}, "undoped_conductivity_over_relaxation_time_by_axis_1e18_per_ohm_m_s": {"a": {"600 K": 0.00031, "900 K": 0.013}, "c": {"600 K": 0.0002, "900 K": 0.008}}, "undoped_carriers_of_each_sign_per_cm3": {"600 K": 1600000000000000.0, "900 K": 9.4e+16}, "fermi_level_below_the_valence_band_top_eV": {"300 K": [-0.07, -0.01, 0.08, 0.36], "600 K": [-0.21, -0.09, 0.05, 0.35], "900 K": [-0.37, -0.19, 0.01, 0.33]}, "conductivity_mass_in_electron_masses": {"300 K": [0.69, 0.69, 0.7, 0.86], "600 K": [0.71, 0.71, 0.73, 0.88], "900 K": [0.75, 0.75, 0.77, 0.93]}, "seebeck_mass_in_electron_masses": {"300 K": [0.92, 0.93, 0.94, 0.97], "600 K": [0.94, 0.94, 0.94, 0.96], "900 K": [0.94, 0.94, 0.94, 0.95]}, "highest_power_factor_over_relaxation_time_1e10_W_per_m_K2_s": {"300 K": 5.6, "600 K": 15, "900 K": 25}, "doping_at_that_power_factor_per_cm3": {"300 K": 8e+19, "600 K": 2e+20, "900 K": 3e+20}, "seebeck_coefficient_at_that_power_factor_microvolt_per_K": {"300 K": 134, "600 K": 140, "900 K": 148}, "gap_of_these_bands_eV": 0.97}, "structure": {"cell": {"a": 7.488, "c": 21.419}, "sites": [["Zn", "9b", 0.0026, 0.3141, 0], ["In", "3a", 0, 0, 0.1635], ["In", "3a", 0, 0, 0.4965], ["Te", "3a", 0, 0, 0.2959], ["Te", "3a", 0, 0, 0.6279], ["Te", "3a", 0, 0, 0.949], ["Te", "9b", 0.0006, 0.296, 0.7892]], "relaxed_in": "r²SCAN+rVV10", "starting_structure": "a calculated one, made by putting other elements into a structure from the Materials Project or the Crystallography Open Database and relaxing it with the learned potential PET-OMat"}, "ground_state": {"method": "r²SCAN+rVV10", "program": "dft", "energy_above_hull_meV_per_atom": 19, "magnetic_order": "none"}, "notes_on_the_results": {"notes": ["The undoped crystal's own electrons and holes change the coefficient by 10 μV/K or more up to 10¹⁸ per cm³ at 900 K, and the second set's often at heavier doping and lower temperature too. Those values hang on the gap, and on giving electrons and holes the same relaxation time. r²SCAN usually makes a gap too narrow. HSE06 gives these bands a gap of 1.25 eV.", "The bands have a gap of 0.97 eV, against a gap of 1.24 eV without spin–orbit coupling.", "Within 0.3 eV of their top, the valence bands have maxima at Γ (one valley) and at Γ (one valley, 0.02 eV lower).", "The undoped values hang on the gap, and the coefficient above all on the assumption that electrons and holes have the same relaxation time. At 600 and 900 K they hold only for a perfect crystal, since a real one's defects can outnumber so few carriers. At 300 K the gap is too wide for the sums to give them."]}, "run_times": {"this_property": ["r²SCAN single point, 2 runs (11 atoms): 9 s (3×3×3 k-mesh) and 26 s (5×5×5 k-mesh) on 4 vCPUs (AMD EPYC).", "r²SCAN single point with band energies, 2 runs (11 atoms, 3×3×3 k-mesh): 11 s (bands at 3 k-points) and 29 s (bands at 50 k-points) on 4 vCPUs (AMD EPYC).", "r²SCAN+SOC single point with band energies, 4 runs (11 atoms, 3×3×3 k-mesh): from 10 s (bands at 3 k-points) to 51 s (bands at 112 k-points) on 16 vCPUs, summing to 2.0 min.", "BoltzTraP2, band interpolation and Boltzmann transport (11 atoms, 14 bands, 119 irreducible k-points): 11 s on 4 vCPUs (Intel Xeon).", "BoltzTraP2, band interpolation and search for valleys (11 atoms, 14 bands, 119 irreducible k-points): 7 s on 4 vCPUs (Intel Xeon).", "Together these used 39 vCPU-minutes."]}}